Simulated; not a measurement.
{"formula": "MnCrVO4", "space_group": "Imma", "property": "orbital make-up of the electronic states", "method": {"name": "r²SCAN+U (U = 1.7 eV on Mn, 1 eV on Cr and 1 eV on V), with Löwdin's projections of the states", "program": "our DFT code", "known_error": "In our tests on eleven compounds of Cr to Ni, VASP's U, which acts on other orbitals than our DFT code's, gave the d states 1 to 9 points more of the valence edge, in one made the lowest empty state another band's, and moved the d states' centre up by up to 0.4 eV and the anion's p down by up to 0.6 in the five where those were compared, while another choice of orbitals often changes a share by 10 to 60% of itself."}, "notes": ["Our DFT code projects the states on free atoms' orbitals, made orthogonal by Löwdin's method, and our own script averages over energy, so counts and shares are approximate.", "A shell's centre is the mean energy of the middle 80% of its filled states, over all its element's atoms, and its marks are the means around their 10% and 90% points. Its count includes its share of the bonds, so a formally empty shell has one too.", "What a shell has below the lowest energy that is counted, as in the 2s bands of N, O and F, is left out, so its count can be short.", "Energies are from the valence-band top, and states are counted down to −12 eV. A shell may have gaps between its marks, so its centre is a mean and needn't be a level. Weight in a distant band can pull a mark far out, and the centre too.", "The U lowers the filled states of the shell that it acts on and raises the empty ones, so these figures depend on its size.", "The shares of the highest filled and the lowest empty state are means over any states that are degenerate with them. Those within 0.3 eV can differ, since a flatter band nearby can outweigh that state.", "The rest of the states lies in shells that aren't named, such as most elements' outer s, or in no orbital, as between the atoms. Most metals' empty p shells aren't projected on, so their neighbours' counts and shares take in part of that weight.", "The remaining notes are on the crystal's structure and ground state.", "In our tests on oxides, the gap in r²SCAN with a U missed measured ones by 0.5 eV on average, and was about as often too wide as too narrow.", "r²SCAN+U can choose the wrong magnetic order, or give one to a crystal that really has none."], "caution": "The crystal's structure or ground state is in some doubt; see the notes after the results.", "values": {"filled_shells": {"Mn 3d": {"electrons_per_atom": 5.2, "centre_eV": -3.1, "lower_mark_eV": -5.8, "upper_mark_eV": -1.3}, "Cr 3d": {"electrons_per_atom": 4.1, "centre_eV": -3.05, "lower_mark_eV": -6.2, "upper_mark_eV": -1.1}, "V 3d": {"electrons_per_atom": 3.1, "centre_eV": -2.43, "lower_mark_eV": -6.1, "upper_mark_eV": -0.2}, "O 2p": {"electrons_per_atom": 5.1, "centre_eV": -4.62, "lower_mark_eV": -6.4, "upper_mark_eV": -2.2}}, "shares_within_0.3_eV_of_the_valence_band_top_percent": {"V 3d": 68, "O 2p": 23, "Mn 3d": 5, "Cr 3d": 1, "the rest": 2}, "shares_within_0.3_eV_of_the_conduction_band_bottom_percent": {"V 3d": 82, "O 2p": 11, "Cr 3d": 3, "Mn 3d": 2, "the rest": 2}, "shares_of_the_highest_filled_state_percent": {"V 3d": 63, "O 2p": 28, "Mn 3d": 6, "Cr 3d": 1, "the rest": 3}, "shares_of_the_lowest_empty_state_percent": {"V 3d": 82, "O 2p": 9, "Cr 3d": 5, "Mn 3d": 1, "the rest": 3}, "other_spins_edge_below_the_valence_band_top_eV": 0.68, "other_spins_edge_above_the_conduction_band_bottom_eV": 0.82, "top_and_bottom_have_opposite_spins": false}, "structure": {"cell": {"a": 5.98, "b": 6.005, "c": 8.527}, "sites": [["Mn", "4e", 0, 0.25, 0.6256], ["Cr", "4a", 0, 0, 0], ["V", "4c", 0.25, 0.25, 0.25], ["O", "8h", 0, 0.0254, 0.235], ["O", "8i", 0.2211, 0.25, 0.0106]], "relaxed_in": "r²SCAN+U (U = 1.7 eV on Mn, 1 eV on Cr and 1 eV on V)", "starting_structure": "a guess, made by putting other elements into another crystal's structure, and relaxing or resizing it with learned potentials"}, "ground_state": {"method": "r²SCAN+U", "program": "our DFT code", "energy_above_hull_meV_per_atom": 5, "magnetic_order": "ferrimagnetic", "kind_of_order_is_decided_in_this_method": false}, "notes_on_the_results": {"notes": ["The remaining notes are on the crystal's structure and ground state.", "The magnetic order is undecided, since the lowest states are too close to rank with confidence.", "The electrons with a U may settle in several states, and this is the lowest that a search found in this cell."]}, "run_times": {"this_property": ["Our DFT code, r²SCAN+U single point with density of states (14 atoms, 180 k-points, 1,859-point k-mesh for the density of states, spin-polarised): 2.4 min on 16 vCPUs (AMD EPYC)."]}}